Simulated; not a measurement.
{"formula": "Sc6PtCu5", "space_group": "Cmmm", "property": "relaxed structure and formation energy", "method": {"name": "r²SCAN", "program": "dft", "known_error": "On alloys and other crystals with few anions or none in our tests, it missed measured formation enthalpies by 0.05 eV per atom and volumes by 1.5% on average. Its competing phases and elements may have used any of our builds. Put on one zero, their energies agreed within 0.13 meV per atom in nine of ten, but about one magnetic run in fifty ended in another state."}, "notes": ["A learned potential took the relaxation's first steps, and DFT finished it. No distortion of lower symmetry was looked for, except any that an order of spins or orbitals brings, so the crystal may be unstable against one.", "The values with spin–orbit coupling rest on a further run, with no atom moved. All the others leave it out.", "The hull is built from a list of measured and predicted phases of these elements, in the same method. Most of those were relaxed by a learned potential and then loosely by DFT, which in a few left the potential's cell as it was.", "In our tests the cohesive energies of 22 transition metals missed by 0.4 eV per atom on average, and a compound carries its elements' errors in proportion.", "The states at the Fermi level are averaged over about 0.1 eV.", "A label such as Sc1 counts that element's sites, in the structure's order.", "The formation energy is relative to hcp Sc (ferromagnetic in r²SCAN, unlike the real metal; the moments lower that metal by about 40 meV per Sc atom), fcc Pt and fcc Cu.", "Our list of phases has no other structure of this formula, so none was compared."], "structure": {"cell": {"a": 4.577, "b": 13.761, "c": 6.505}, "sites": [["Sc", "4k", 0, 0, 0.2504], ["Sc", "8n", 0, 0.3328, 0.2509], ["Pt", "2b", 0.5, 0, 0], ["Cu", "2c", 0.5, 0, 0.5], ["Cu", "4i", 0, 0.1678, 0], ["Cu", "4j", 0, 0.1632, 0.5]], "relaxed_in": "r²SCAN", "before_relaxation": {"source": "a calculated one from the Alexandria database", "space_group": "Cmmm", "cell": {"a": 4.603, "b": 13.884, "c": 6.541}, "sites": [["Sc", "4k", 0, 0, 0.2499], ["Sc", "8n", 0, 0.3334, 0.251], ["Pt", "2b", 0.5, 0, 0], ["Cu", "2c", 0.5, 0, 0.5], ["Cu", "4i", 0, 0.1691, 0], ["Cu", "4j", 0, 0.1641, 0.5]]}}, "values": {"formation_energy_eV_per_atom": -0.464, "energy_above_hull_meV_per_atom": 0, "cohesive_energy_eV_per_atom": 4.57, "band_gap_eV": 0.0, "states_at_fermi_level_per_eV_per_atom": 0.6, "unenhanced_sommerfeld_coefficient_mJ_per_K2_per_mol_of_atoms": 1.42, "density_g_per_cm3": 6.34, "volume_Å3_per_atom": 17.07, "magnetic_order": "none", "formation_energy_with_spin_orbit_eV_per_atom": -0.462, "band_gap_with_spin_orbit_eV": 0.0, "states_at_fermi_level_with_spin_orbit_per_eV_per_atom": 0.59, "dimensions_of_bonding": 3, "is_polar": false, "nearest_neighbours_Å": {"Sc–Cu": 2.77, "Sc–Pt": 2.81}, "neighbours": {"Sc1": "6 Cu (2 at 2.77, 2 at 2.81 and 2 at 2.83 Å), 2 Pt at 2.81 Å and 6 Sc (5 at 3.25 and 1 at 3.26 Å)", "Sc2": "7 Cu (3 at 2.80, 3 at 2.81 and 1 at 2.84 Å), 1 Pt at 2.82 Å and 6 Sc at 3.23 to 3.26 Å", "Pt": "8 Sc (4 at 2.81 and 4 at 2.82 Å) and 6 Cu at 3.25 Å", "Cu1": "8 Sc at 2.81 Å, 4 Cu at 3.21 Å and 2 Pt at 3.25 Å", "Cu2": "8 Sc (2 at 2.80, 4 at 2.81 and 2 at 2.83 Å), 4 Cu (2 at 3.22 and 2 at 3.25 Å) and 2 Pt at 3.25 Å", "Cu3": "8 Sc (2 at 2.77, 4 at 2.80 and 2 at 2.84 Å) and 6 Cu (2 at 3.21, 2 at 3.25 and 2 at 3.31 Å)"}, "lowest_mixture_of_other_formulas": [{"formula": "Sc4PtCu3", "space_group": "R-3m", "share_of_atoms": 0.667, "formation_energy_eV_per_atom": -0.56, "structure_is_by_analogy": true}, {"formula": "ScCu", "space_group": "Pm-3m", "share_of_atoms": 0.333, "formation_energy_eV_per_atom": -0.27, "structure_is_from": "the Materials Project"}], "energy_above_that_mixture_meV_per_atom": -1}, "notes_on_the_results": {"notes": ["The relaxed crystal is itself among the listed phases, one from Alexandria.", "No lower state came from starting with parallel or opposed spins."]}, "run_times": {"relaxation_and_ground_state": ["The learned potential PET-MAD, first guess at the structure, which DFT may not use (12 atoms): 10 s on 4 vCPUs (Intel Xeon).", "r²SCAN single point, 9 runs (12 atoms): from 22 s (160 k-points, light settings) to 69 s (160 k-points, spin-polarised, light settings) on 4 vCPUs (Intel Xeon), summing to 6.8 min.", "r²SCAN single point, 2 runs (24 atoms, 80 k-points, spin-polarised, light settings): 21 to 26 s each on 16 vCPUs (Intel Xeon).", "r²SCAN relaxation, 2 runs (12 atoms): 9 s (432 k-points, 4 steps) and 10 s (192 k-points, 5 steps) on 16 vCPUs (AMD EPYC).", "r²SCAN single point with band energies (12 atoms, 216 k-points, bands at 214 k-points): 24 s on 16 vCPUs (Intel Xeon).", "r²SCAN single point with density of states (12 atoms, 135 k-points, 1,080-point k-mesh for the density of states): 10 s on 16 vCPUs (Intel Xeon).", "r²SCAN+SOC single point with density of states (12 atoms, 135 k-points, 1,080-point k-mesh for the density of states): 78 s on 16 vCPUs (Intel Xeon).", "Together these used 75 vCPU-minutes."]}}